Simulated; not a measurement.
{"formula": "Cs2KTe3", "space_group": "Cmcm", "property": "Bader charges", "method": {"name": "r²SCAN+rVV10, with Bader's analysis of the density", "program": "our DFT code", "known_error": "In our tests on over 100 crystals, our DFT code's and VASP's mean charges of an element differed by 0.01 e in the median, and by about 0.3 e at most, in perchlorates, where our DFT code's match a calculation with all the electrons."}, "notes": ["Sites are numbered by element in the order of the structure's list, and are given only where an element's atoms differ by 0.05 e or more.", "A Bader charge is not an oxidation state: in a salt it's usually smaller, and in an alloy it also counts how the atoms share the space.", "Our own script averages the atoms' charges, and gives any maximum of the density on a bond between two like atoms of a non-metal or metalloid to those atoms.", "Electrons between the atoms, as in an electride, count as an atom's unless the density has a maximum there.", "The values leave out spin–orbit coupling."], "structure": {"cell": {"a": 17.331, "b": 10.816, "c": 6.07}, "sites": [["Cs", "8g", 0.1668, 0.1728, 0.25], ["K", "4c", 0, 0.6338, 0.25], ["Te", "4c", 0, 0.957, 0.25], ["Te", "8e", 0.3393, 0, 0]], "relaxed_in": "r²SCAN+rVV10", "starting_structure": "a calculated one from the Alexandria database"}, "values": {"mean_charges_e": {"Cs": 0.76, "K": 0.79, "Te": -0.77}, "charges_of_unlike_sites_e": {"Te1": -0.7, "Te2": -0.8}, "mean_basin_volumes_Å3": {"Cs": 43.0, "K": 24.5, "Te": 53.4}}, "ground_state": {"method": "r²SCAN+rVV10", "program": "our DFT code", "energy_above_hull_meV_per_atom": 79, "magnetic_order": "none"}, "notes_on_the_results": {"notes": ["The basins leave out 5% of the cell, where the density is under 0.001 electrons per bohr³.", "The remaining notes are on the crystal's structure and ground state.", "Spin–orbit coupling takes the ground state's density of states at the Fermi level from 0.31 to 0.14 per eV per atom."]}, "run_times": {"this_property": ["Our DFT code, r²SCAN+rVV10 single point with Bader charges (12 atoms, 150 k-points): 43 s on 16 vCPUs (Intel Xeon)."]}}